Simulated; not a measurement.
{"formula": "Hf7ZrO16", "space_group": "P1", "property": "point defect", "of": {"defect": "Nb on Hf's site", "site": ["Hf", "1a", 0.0167, 0.0165, 0.4999]}, "method": {"name": "HSE06 supercell at one k-point, with the atoms held where r²SCAN left them after a search in PBEsol, and corrected for its size", "program": "VASP 6.6.1, with our DFT code for the band gap and the permittivities, and pydefect 0.10.1 for the correction", "known_error": "Twenty donors' levels were 0.13 eV from measured ones on average, but the eight deeper than 0.1 eV were 0.3 off and the worst 1.2."}, "notes": ["Charges from +1 to −1 were calculated, in a supercell of 96 atoms whose images lie 10.1 Å apart. There, at one mean-value k-point, away from Γ, VASP relaxed eleven defect structures with PBEsol, and then, with r²SCAN, the best at each charge that the defect held. A relaxation stops, often at its first step in the second functional, once it is predicted to gain under 4 meV more in the first or 8 meV in the second, and that gain is counted. One that runs out of steps may have up to 50 meV left. The size correction (after Kumagai and Oba) uses a static permittivity of 20 to 24 by axis. Of three sites it is on the one that is lowest at a charge of +1, by 0.00 and 0.01 eV in PBEsol. Its other charges were started only there, and on another site its levels may differ. Of the seven sites that Hf has, only three were calculated.", "Where Nb has a partly filled d or f shell, its levels are less sure, since its structures and spins are r²SCAN's, and a hybrid too can misplace such a shell.", "Each charge's spin was chosen in PBEsol, at a k-point that splits degenerate levels, so a higher one may be the true one. Only the nearest neighbours are listed, so longer bonds may be left out.", "The remaining notes are on the crystal's structure and ground state.", "The gap in r²SCAN is typically 20 to 30% too narrow, by our tests."], "caution": "Some of these results are doubtful; see the notes after them.", "values": {"host_band_gap_eV": 5.91, "stable_charges": [1, 0, -1], "transition_levels": [{"charges": "+1/0", "above_valence_band_eV": 3.61, "below_conduction_band_eV": 2.3}, {"charges": "0/-1", "above_valence_band_eV": 4.22, "below_conduction_band_eV": 1.69}]}, "structure": {"cell": {"a": 7.137, "b": 7.146, "c": 7.276, "alpha": 119.25, "beta": 119.16, "gamma": 90.33}, "sites": [["Hf", "1a", 0, 0, 0], ["Hf", "1a", 0.0167, 0.0165, 0.4999], ["Hf", "1a", 0.0326, 0.5323, 0.5653], ["Hf", "1a", 0.0493, 0.5493, 0.065], ["Hf", "1a", 0.4997, 0.4991, 0.0001], ["Hf", "1a", 0.5324, 0.0313, 0.5646], ["Hf", "1a", 0.5497, 0.0486, 0.0646], ["Zr", "1a", 0.5174, 0.5161, 0.5013], ["O", "1a", 0.0004, 0.8604, 0.6645], ["O", "1a", 0.1216, 0.3709, 0.7642], ["O", "1a", 0.1782, 0.928, 0.3012], ["O", "1a", 0.1861, 0.5481, 0.398], ["O", "1a", 0.3207, 0.1787, 0.1639], ["O", "1a", 0.3693, 0.7268, 0.8975], ["O", "1a", 0.389, 0.1384, 0.8005], ["O", "1a", 0.4096, 0.6602, 0.2634], ["O", "1a", 0.5011, 0.359, 0.6654], ["O", "1a", 0.6224, 0.8726, 0.7653], ["O", "1a", 0.6784, 0.4272, 0.2992], ["O", "1a", 0.6877, 0.0481, 0.3991], ["O", "1a", 0.8202, 0.6811, 0.1643], ["O", "1a", 0.8688, 0.2279, 0.8988], ["O", "1a", 0.8918, 0.6402, 0.802], ["O", "1a", 0.9104, 0.1598, 0.2646]], "relaxed_in": "r²SCAN", "starting_structure": "an ordered model of a disordered alloy, made by putting other elements into a structure from the Materials Project or the Crystallography Open Database and relaxing it with the learned potential PET-OMat"}, "ground_state": {"method": "r²SCAN", "program": "our DFT code", "energy_above_hull_meV_per_atom": 20, "magnetic_order": "none"}, "notes_on_the_results": {"notes": ["VASP then ran HSE06 on three of the defect's structures and on the perfect cell, with the atoms held. Those are the states that were stable in r²SCAN or might become so, and the hybrid hasn't tested any other charge. The valence-band top is the perfect cell's highest level, moved by r²SCAN's step from its k-point to the true top, and the gap of 5.9 eV is HSE06's by our DFT code. These values leave out spin–orbit coupling, which narrows the ground state's gap by 0.04 eV.", "As the Fermi level rises through the gap, the defect's charge goes from +1 to 0, then −1. (+1/0) lies 3.61 eV above the valence-band top and 2.30 eV below the conduction-band bottom. (0/−1) lies 4.22 eV above the valence-band top and 1.69 eV below the conduction-band bottom.", "Counting from the valence-band top, the study from r²SCAN's energies, in the same gap, has (+1/0) at 3.75 eV; (0/−1) at 4.21 eV.", "At a charge of +1, it has 7 O at 1.93 to 2.24 Å, where Hf had 7 O at 2.03 to 2.25 Å. At a charge of 0, with one unpaired electron and 92% of the atoms' spin on one Nb, it has 7 O at 2.06 to 2.28 Å, where Hf had 7 O at 2.03 to 2.25 Å. At a charge of −1, with two unpaired electrons and 92% of the atoms' spin on one Nb, it has 7 O at 2.14 to 2.33 Å, where Hf had 7 O at 2.03 to 2.25 Å.", "HSE06 often makes so wide a gap too narrow, by a few tenths of an eV or, in the widest, by over 2 eV, so levels may lie further from one edge or both than is given, and one just inside the true gap may be missed."]}, "run_times": {"this_property": ["Our DFT code, r²SCAN single point (24 atoms, 48 k-points): 9 s on 16 vCPUs (AMD EPYC).", "Our DFT code, HSE06 single point with band energies (24 atoms, 3×3×3 k-mesh, bands at 3 k-points): 2.9 min on 16 vCPUs (AMD EPYC).", "Our DFT code, r²SCAN single point with band energies (24 atoms, 4×4×4 k-mesh, bands at 4 k-points): 17 s on 16 vCPUs (AMD EPYC).", "Our DFT code, r²SCAN DFPT Γ-point phonons, permittivity and Born charges with their ground state (24 atoms, 48 k-points, 48-point k-mesh for the density and further k-points of its own for the field's response): 2.4 min on 16 vCPUs (AMD EPYC).", "pydefect, finite-size charge corrections, 13 runs: 2 to 3 s each on 4 vCPUs, summing to 27 s.", "Its runs, timed or not, include those on the perfect crystal, and the semilocal search for the defect's structures."]}}